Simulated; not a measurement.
{"formula": "Ba3(SH)4S", "space_group": "P-3m1", "property": "spin–orbit splittings at the band edges", "method": {"name": "r²SCAN with spin–orbit coupling", "program": "dft", "known_error": "In our tests on 11 semiconductors with no atom heavier than tellurium, r²SCAN's split-off energies were typically 5% under the measured ones (in Carrier and Wei, arXiv:cond-mat/0403409), while its gaps are usually too narrow, and its spin splittings have had only one test against measurement (Sakano et al., arXiv:1205.3005)."}, "notes": ["The bands, and so the gap, were made self-consistent with spin–orbit coupling, with no atom moved.", "The crystal has an inversion, which with time reversal keeps every level twofold, so no band's spins are split.", "The remaining notes are on the crystal's structure and ground state.", "The gap in r²SCAN+rVV10 is typically 20 to 30% too narrow, by our tests."], "values": {"r²SCAN_gap_without_the_coupling_eV": 3.2, "r²SCAN_gap_with_the_coupling_eV": 3.16, "valence_top_at": "Γ", "conduction_bottom_at": "M", "valence_spin_splitting_meV": 0, "valence_spin_splitting_coefficient_α_eV_Å": 0, "conduction_spin_splitting_meV": 0, "conduction_spin_splitting_coefficient_α_eV_Å": 0}, "structure": {"cell": {"a": 4.792, "c": 15.851}, "sites": [["Ba", "1a", 0, 0, 0], ["Ba", "2d", "1/3", "2/3", 0.3882], ["H", "2d", "1/3", "2/3", 0.1776], ["H", "2d", "1/3", "2/3", 0.7905], ["S", "1b", 0, 0, 0.5], ["S", "2d", "1/3", "2/3", 0.093], ["S", "2d", "1/3", "2/3", 0.7058]], "relaxed_in": "r²SCAN+rVV10", "starting_structure": "a calculated one, made by putting other elements into a structure from the Materials Project or the Crystallography Open Database and relaxing it with the learned potential PET-OMat"}, "ground_state": {"method": "r²SCAN+rVV10", "program": "dft", "energy_above_hull_meV_per_atom": 83, "magnetic_order": "none"}, "notes_on_the_results": {"notes": ["Without the coupling, neither edge is a threefold level that lies clear of the other bands, so no split-off energy is given."]}, "run_times": {"this_property": ["r²SCAN single point, 2 runs (12 atoms): 5 s (36 k-points) and 8 s (144 k-points) on 4 vCPUs (Intel Xeon).", "r²SCAN single point with band energies, 2 runs (12 atoms, 36 k-points): 9 s (bands at 22 k-points) and 14 s (bands at 50 k-points) on 4 vCPUs (Intel Xeon).", "r²SCAN+SOC single point with band energies (12 atoms, 36 k-points, with a search for the band edges over many further k-points): 9 s on 16 vCPUs (Intel Xeon).", "Together these used 4.8 vCPU-minutes."]}}